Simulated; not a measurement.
{"formula": "KN3O4", "space_group": "P2_1/c", "property": "electric field gradients and quadrupole couplings", "method": {"name": "r²SCAN", "program": "dft", "known_error": "In our tests on 74 crystals, 83 quadrupole couplings of various elements lay typically 10% from the measured ones, and within 25% four times in five, though small ones can be far off."}, "notes": ["The gradients are for atoms at rest. Vzz is the tensor's principal value of largest size. A coupling is the size of eQVzz/h, for the isotope's tabulated quadrupole moment Q (Stone, IAEA, INDC(NDS)-0833, 2021). A site's number counts its element's sites in the structure's order.", "The remaining notes are on the crystal's structure and ground state.", "The gap in r²SCAN is typically 20 to 30% too narrow, by our tests."], "caution": "Some of these results are doubtful; see the notes after them.", "structure": {"cell": {"a": 6.629, "b": 9.067, "c": 9.146, "beta": 128.62}, "sites": [["K", "4e", 0.0239, 0.1544, 0.1664], ["N", "4e", 0.353, 0.1241, 0.5946], ["N", "4e", 0.3802, 0.0401, 0.7315], ["N", "4e", 0.4235, 0.6596, 0.8723], ["O", "4e", 0.1842, 0.0411, 0.7194], ["O", "4e", 0.2081, 0.6603, 0.7162], ["O", "4e", 0.4294, 0.036, 0.1559], ["O", "4e", 0.455, 0.7018, 0.0145]], "relaxed_in": "r²SCAN", "starting_structure": "a measured one from the Crystallography Open Database"}, "values": {"sites": {"K": {"Vzz_1e21_V_per_m2": -0.78, "asymmetry": 0.41, "isotope": "39K", "quadrupole_coupling_size_MHz": 1.13, "highest_NQR_line_MHz": 0.581}, "N1": {"Vzz_1e21_V_per_m2": 11.2, "asymmetry": 0.38, "Vzz_axis": "at 32° to its shortest bond (to N)", "isotope": "14N", "quadrupole_coupling_size_MHz": 5.53, "highest_NQR_line_MHz": 4.68}, "N2": {"Vzz_1e21_V_per_m2": -0.97, "asymmetry": 0.41, "Vzz_axis": "at 84° to its shortest bond (to O)", "isotope": "14N", "quadrupole_coupling_size_MHz": 0.481, "highest_NQR_line_MHz": 0.41}, "N3": {"Vzz_1e21_V_per_m2": -1.14, "asymmetry": 0.51, "Vzz_axis": "at 58° to its shortest bond (to O)", "isotope": "14N", "quadrupole_coupling_size_MHz": 0.564, "highest_NQR_line_MHz": 0.494}, "O1": {"Vzz_1e21_V_per_m2": -20.9, "asymmetry": 0.95, "isotope": "17O", "quadrupole_coupling_size_MHz": 12.9, "highest_NQR_line_MHz": 3.44}, "O2": {"Vzz_1e21_V_per_m2": 20.9, "asymmetry": 0.97, "isotope": "17O", "quadrupole_coupling_size_MHz": 12.9, "highest_NQR_line_MHz": 3.44}, "O3": {"Vzz_1e21_V_per_m2": -21.0, "asymmetry": 0.93, "isotope": "17O", "quadrupole_coupling_size_MHz": 13.0, "highest_NQR_line_MHz": 3.48}, "O4": {"Vzz_1e21_V_per_m2": 20.8, "asymmetry": 0.95, "isotope": "17O", "quadrupole_coupling_size_MHz": 12.9, "highest_NQR_line_MHz": 3.44}}}, "ground_state": {"method": "r²SCAN", "program": "dft", "energy_above_hull_meV_per_atom": 251, "magnetic_order": "none"}, "notes_on_the_results": {"notes": ["By Löwdin's projections, N1's p orbital along the axis of Vzz holds 0.89 electrons, and the two across it 1.42 each on average; N2's p orbital along the axis of Vzz holds 1.13 electrons, and the two across it 1.03 each on average; N3's p orbital along the axis of Vzz holds 1.12 electrons, and the two across it 1.04 each on average. These counts move charge from anions to cations, so they compare only between sites with like neighbours, and to about 0.03 electron. In our tests such counts followed large changes of a gradient, but not always those of about 10%.", "Where the asymmetry is near 1, Vzz's sign and axis say little."]}, "run_times": {"this_property": ["r²SCAN single point with electric field gradients (32 atoms, 90 k-points): 11 s on 16 vCPUs (AMD EPYC).", "r²SCAN single point (32 atoms, 90 k-points): 20 s on 16 vCPUs (AMD EPYC).", "Together these used 8.3 vCPU-minutes."]}}